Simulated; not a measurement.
{"formula": "Sr2Ga2O5", "space_group": "Pbca", "property": "lattice thermal conductivity", "of": {"temperature_K": 300}, "method": {"name": "the phonons' Boltzmann equation with three-phonon, four-phonon and isotope scattering, and wave-like tunnelling between branches, on forces from r²SCAN", "program": "The DFT code, phono3py 4.13 and FourPhonon 1.3, with our own scripts for the force constants", "known_error": "In our test of r²SCAN near 300 K on 44 crystals that are bonded in three dimensions, it lay typically 13% above single crystals' measured values and 50% above polycrystals', and one in ten was off by a factor of 2."}, "notes": ["The conductivity is a mean over directions, for the perfect lattice as it is at 0 K, whether or not that survives to this temperature.", "The force constants were fitted to the forces in 36 randomly displaced supercells, with Born charges found by perturbation theory with r²SCAN.", "The strongest bonds set the cubic forces' share, which says little of a loosely held atom.", "The carriers' medians are weighted by the heat that each mode carries, and that of the free path needn't be the product of the other two. These medians follow whichever modes still carry the heat, so more scattering can raise them.", "Branches are counted from the lowest at each wavevector.", "The phonons' mesh has 75 wavevectors, and a listed mode's share of the heat is that of all its equivalent wavevectors together. The modes nearest Γ also stand for the longer waves that the mesh misses, so their shares, and those of the lowest frequencies, depend on the mesh.", "Tunnelling between branches is in the conductivity, and is left out of the shares of the heat and of the medians.", "An element's sites are numbered in the order in which the structure lists them.", "Wavevectors q are in the reciprocal axes of the conventional cell.", "The remaining notes are on the crystal's structure and ground state.", "The measured crystal that matches it was made under high pressure, and may be only metastable at normal pressure.", "The gap in r²SCAN is typically 20 to 30% too narrow, by our tests."], "structure": {"cell": {"a": 9.647, "b": 10.71, "c": 9.982}, "sites": [["Sr", "8c", 0.0061, 0.2489, 0.0056], ["Sr", "8c", 0.2487, 0.2275, 0.2458], ["Ga", "8c", 0.0378, 0.0303, 0.7361], ["Ga", "8c", 0.2329, 0.5046, 0.9659], ["O", "8c", 0.0106, 0.6925, 0.7334], ["O", "8c", 0.0903, 0.0617, 0.3588], ["O", "8c", 0.1086, 0.5606, 0.3808], ["O", "8c", 0.1927, 0.068, 0.628], ["O", "8c", 0.2434, 0.6742, 0.9869]], "relaxed_in": "r²SCAN", "starting_structure": "a measured one from the Crystallography Open Database"}, "values": {"conductivity_W_per_m_K": 2.5, "conductivity_by_axis_W_per_m_K": {"a": 2.3, "b": 1.9, "c": 3.2}, "isotopically_pure_conductivity_W_per_m_K": 2.5, "conductivity_in_100_nm_grains_W_per_m_K": 1.7, "conductivity_by_axis_within_one_100_nm_grain_W_per_m_K": {"a": 1.6, "b": 1.5, "c": 2.1}, "frequency_below_which_heat_is_carried_in_100_nm_grains_cm-1": {"50%": 48, "90%": 169}, "percent_of_heat_by_the_lowest_three_branches_in_100_nm_grains": 68, "lattice_thermal_diffusivity_mm2_per_s": 1.1, "isochoric_heat_capacity_MJ_per_m3_K": 2.31, "heat_carriers": {"median_free_path_nm": 42, "median_speed_km_per_s": 3.1, "median_lifetime_ps": 11, "percent_of_heat_capacity_that_carries_half_the_heat": 0.26}, "frequency_below_which_heat_is_carried_cm-1": {"50%": 41, "90%": 120}, "percent_of_heat_by_frequency_cm-1": {"0 to 40": 46, "40 to 60": 33, "60 to 80": 7, "80 to 100": 2, "100 to 120": 2, "120 to 140": 2, "140 to 160": 1, "160 to 180": 1, "180 to 200": 1, "over 200": 5}, "percent_of_heat_by_branch": {"1": 21, "2": 46, "3": 13, "4": 2, "5": 1, "6": 0, "7 to 216": 17}, "modes_that_carry_the_most_heat": [{"branch": 2, "at": "q = (0, 0, 1/5)", "equivalent_wavevectors": 2, "frequency_cm-1": 24, "speed_km_per_s": 3.6, "lifetime_ps": 120, "percent_of_heat": 11.9}, {"branch": 2, "at": "q = (1/5, 0, 0)", "equivalent_wavevectors": 2, "frequency_cm-1": 25, "speed_km_per_s": 3.5, "lifetime_ps": 91, "percent_of_heat": 9.6}, {"branch": 2, "at": "q = (1/5, 1/3, 1/5)", "equivalent_wavevectors": 8, "frequency_cm-1": 41, "speed_km_per_s": 2.8, "lifetime_ps": 18, "percent_of_heat": 5.1}, {"branch": 3, "at": "q = (1/5, 0, 1/5)", "equivalent_wavevectors": 4, "frequency_cm-1": 54, "speed_km_per_s": 5.1, "lifetime_ps": 11, "percent_of_heat": 4.6}, {"branch": 3, "at": "q = (0, 0, 1/5)", "equivalent_wavevectors": 2, "frequency_cm-1": 36, "speed_km_per_s": 5.2, "lifetime_ps": 19, "percent_of_heat": 4.2}, {"branch": 1, "at": "q = (0, 0, 1/5)", "equivalent_wavevectors": 2, "frequency_cm-1": 23, "speed_km_per_s": 3.3, "lifetime_ps": 40, "percent_of_heat": 3.6}, {"branch": 2, "at": "q = (1/5, 1/3, 0)", "equivalent_wavevectors": 4, "frequency_cm-1": 42, "speed_km_per_s": 3.2, "lifetime_ps": 16, "percent_of_heat": 3.5}, {"branch": 2, "at": "q = (0, 0, 2/5)", "equivalent_wavevectors": 2, "frequency_cm-1": 47, "speed_km_per_s": 3.3, "lifetime_ps": 33, "percent_of_heat": 2.6}], "heat_capacity_weighted_anharmonic_linewidth_percent_of_frequency": 3.1, "cubic_forces_at_classical_thermal_displacements_percent_of_harmonic": 18, "four_phonon_percent_of_heat_carrying_phonons_scattering": 12, "tunnelling_percent_of_conductivity": 24}, "ground_state": {"method": "r²SCAN", "program": "dft", "energy_above_hull_meV_per_atom": 0, "magnetic_order": "none"}, "notes_on_the_results": {"notes": ["The conductivity would be 11% higher without four-phonon scattering, and unchanged in the relaxation-time approximation.", "Our own correction for the longest sound waves, which phono3py's mesh samples poorly, gives 15% of the conductivity.", "The grains' walls are taken to scatter every phonon. The conductivity in grains includes 0.58 W/(m K) of tunnelling, which was calculated again with the walls' scattering added to the modes' widths. The values by axis within one grain include tunnelling.", "Tunnelling isn't calculated again for the mean values without four-phonon scattering and with one isotope of each element, but is held at 0.58 W/(m K).", "By the fitted force constants, the lowest optical mode at Γ is 51 cm⁻¹, with 63% of its kinetic energy on Sr (59% on Sr1), 19% on Ga (15% on Ga1) and 18% on O; and the lowest mode of the waves that double the cell, at q = (0, 1/2, 0), is 44 cm⁻¹, moving the atoms mostly along a, with 46% of its kinetic energy on Sr (24% on Sr1 and 22% on Sr2), 33% on Ga (17% on Ga2 and 16% on Ga1) and 20% on O. A mode can be low because its atoms are heavy, so these shares needn't show which atom is held most loosely.", "A separate calculation of its harmonic spectrum, by frozen waves, found no imaginary mode at its own wavevectors."]}, "run_times": {"this_property": ["Drawing of randomly displaced supercells: 10 s on 4 vCPUs (AMD EPYC).", "r²SCAN single point, 40 runs: from 18 s (216 atoms, 1 k-point) to 2.0 min (360 atoms, 2 k-points) on 16 vCPUs (AMD EPYC), summing to 37 min.", "r²SCAN DFPT permittivity and Born charges with their ground state (72 atoms, 3×3×3 k-mesh, further k-points of its own for the field's response): 1.7 min on 16 vCPUs (AMD EPYC).", "phono3py and FourPhonon, phonon Boltzmann transport with three-phonon scattering and randomly sampled four-phonon processes, after a fit of force constants to given forces (72 atoms, 75 three-phonon q-points): 29 min on 16 vCPUs (AMD EPYC).", "Together these used 18 vCPU-hours."]}}